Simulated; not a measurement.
{"formula": "KTaS5", "space_group": "P2_1/c", "property": "point defect", "of": {"defect": "Br on S's site", "site": ["S", "4e", 0.4453, 0.083, 0.0538]}, "method": {"name": "DD-RSH-CAM supercell at one k-point, with the atoms held where r²SCAN left them after a search in PBEsol, and corrected for its size", "program": "VASP 6.6.1, with our DFT code for the band gap and the permittivities, and pydefect 0.10.1 for the correction", "known_error": "Seventeen donors' levels were 0.19 eV from measured ones on average, but the six deeper than 0.1 eV were 0.4 off and the worst 1.7."}, "notes": ["VASP then ran DD-RSH-CAM on three of the defect's structures and on the perfect cell, with the atoms held. Those are the states that were stable in r²SCAN or might become so, and the hybrid hasn't tested any other charge. The valence-band top is the perfect cell's highest level, moved by r²SCAN's step from its k-point to the true top, and the gap of 3.0 eV is DD-RSH-CAM's by our DFT code. These values leave out spin–orbit coupling, which hardly changes the ground state's gap. DD-RSH-CAM's share of exact exchange falls from 100% at short range to 18% at long range, which is the inverse of the crystal's electronic permittivity, and is half way between at 0.4 Å. Where a band edge is made of d levels whose shell isn't full, DD-RSH-CAM's gap can be far too wide: by 1 to 3 eV in the monoxides from MnO to NiO (Liu et al., 2020, J. Phys.: Condens. Matter 32, 015502). In our tests it is 0.7 eV too wide in TiO₂, whose shell is empty, and in LiCoO₂, whose cobalt has no moment, it is 6.5 eV where HSE06 gives 4.2.", "Only the nearest neighbours are listed, so longer bonds may be left out.", "The remaining notes are on the crystal's structure and ground state.", "The gap in r²SCAN is typically 20 to 30% too narrow, by our tests."], "caution": "Some of these results are doubtful; see the notes after them.", "structure": {"cell": {"a": 15.388, "b": 6.466, "c": 15.615, "beta": 120.47}, "sites": [["K", "4e", 0.1493, 0.1392, 0.0852], ["K", "4e", 0.3496, 0.6371, 0.9323], ["Ta", "4e", 0.0362, 0.0659, 0.7444], ["Ta", "4e", 0.4649, 0.5815, 0.7084], ["S", "4e", 0.0402, 0.6508, 0.3775], ["S", "4e", 0.0572, 0.5966, 0.1094], ["S", "4e", 0.1112, 0.7308, 0.7378], ["S", "4e", 0.1237, 0.1622, 0.3751], ["S", "4e", 0.2046, 0.2167, 0.8128], ["S", "4e", 0.297, 0.7385, 0.6056], ["S", "4e", 0.3754, 0.6464, 0.2496], ["S", "4e", 0.3885, 0.2471, 0.6263], ["S", "4e", 0.4453, 0.083, 0.0538], ["S", "4e", 0.4594, 0.1342, 0.3372]], "relaxed_in": "r²SCAN", "starting_structure": "a measured one from the Crystallography Open Database"}, "values": {"host_band_gap_eV": 2.99, "stable_charges": [1, 0, -1], "transition_levels": [{"charges": "+1/0", "above_valence_band_eV": 1.75, "below_conduction_band_eV": 1.23}, {"charges": "0/-1", "above_valence_band_eV": 1.9, "below_conduction_band_eV": 1.08}]}, "ground_state": {"method": "r²SCAN", "program": "our DFT code", "energy_above_hull_meV_per_atom": 0, "magnetic_order": "none"}, "notes_on_the_results": {"notes": ["Charges from +1 to −1 were calculated, in a supercell of 112 atoms whose images lie 12.9 Å apart. There, at one mean-value k-point, away from Γ, VASP relaxed 13 defect structures with PBEsol, and then, with r²SCAN, the best at each charge that the defect held. A relaxation stops, often at its first step in the second functional, once it is predicted to gain under 4 meV more in the first or 8 meV in the second, and that gain is counted. One that runs out of steps may have up to 50 meV left. The size correction (after Kumagai and Oba) uses a static permittivity taken as 6.7 to 13.0 by axis. In our DFT code's perturbation theory with r²SCAN a polar vibration is too near zero in frequency to fix the permittivity, and that vibration is taken as real and very soft. Of three sites it is on the one that is lowest at a charge of +1, by 0.29 and 1.15 eV in PBEsol. Its other charges were started only there, and on another site its levels may differ. Of the ten sites that S has, only three were calculated.", "As the Fermi level rises through the gap, the defect's charge goes from +1 to 0, then −1. (+1/0) lies 1.75 eV above the valence-band top and 1.23 eV below the conduction-band bottom. (0/−1) lies 1.90 eV above the valence-band top and 1.08 eV below the conduction-band bottom.", "Counting from the valence-band top, the study from r²SCAN's energies, in HSE06's gap of 2.4 eV, has (+1/0) at 1.29 eV; (0/−1) at 1.52 eV. That puts (+1/0) 1.13 eV and (0/−1) 0.90 eV below HSE06's conduction-band bottom.", "At a charge of +1, it has 1 Ta at 2.74 Å, 3 S at 3.05 to 3.15 Å and 1 K at 3.29 Å, where S had 3 S at 2.06 to 3.11 Å, 1 Ta at 2.51 Å and 1 K at 3.35 Å, and lies 0.3 Å off the site, and one S atom has moved 1.0 Å away from the defect's site. At a charge of 0, with one unpaired electron and 80% of the atoms' spin on two S, it has 1 Ta at 2.77 Å, 4 S at 2.93 to 3.31 Å and 1 K at 3.28 Å, where S had 4 S at 2.06 to 3.31 Å, 1 Ta at 2.51 Å and 1 K at 3.35 Å, and lies 0.4 Å off the site. At a charge of −1, it has 1 Ta at 2.83 Å, 4 S at 2.90 to 3.22 Å and 2 K at 3.26 to 3.32 Å, where S had 3 S at 2.06 to 3.31 Å, 1 Ta at 2.51 Å and 1 K at 3.35 Å, and lies 0.5 Å off the site.", "The charge 0 is stable by only 0.07 eV, which is within this method's error, so it may not be stable at all."]}, "run_times": {"this_property": ["Our DFT code, r²SCAN DFPT permittivity and Born charges with their ground state (56 atoms, 15 k-points, further k-points of its own for the field's response): 4.2 min on 16 vCPUs (Intel Xeon).", "Our DFT code, RPA@r²SCAN dielectric matrix at one q-point with its ground state (56 atoms, 2 k-points, 5,587 empty bands, 100 eV screening cutoff): 11 min on 16 vCPUs (AMD EPYC).", "Our DFT code, DD-RSH-CAM single point (56 atoms, 9 k-points): 4.1 min on 32 vCPUs (AMD EPYC).", "Our DFT code, DD-RSH-CAM's screened stand-in single point with band energies (56 atoms, 9 k-points, bands at 3 k-points): 18 min on 32 vCPUs (AMD EPYC).", "Our DFT code, r²SCAN single point (56 atoms, 12 k-points): 2.0 min on 16 vCPUs (Intel Xeon).", "Our DFT code, HSE06 single point with band energies (56 atoms, 9 k-points, bands at 3 k-points): 20 min on 32 vCPUs (Intel Xeon).", "Our DFT code, r²SCAN single point with band energies (56 atoms, 20 k-points, bands at 4 k-points): 38 s on 16 vCPUs (Intel Xeon).", "Our DFT code, r²SCAN DFPT Γ-point phonons, permittivity and Born charges with their ground state (56 atoms, 15 k-points, further k-points of its own for the field's response): 9.4 min on 16 vCPUs (Intel Xeon).", "pydefect, finite-size charge corrections, 14 runs: 2 to 4 s each on 4 vCPUs (AMD EPYC), summing to 41 s.", "Its runs, timed or not, include those on the perfect crystal, and the semilocal search for the defect's structures."]}}